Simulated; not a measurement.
{"formula": "C11H11N3S2", "space_group": "P-1", "property": "relaxed structure and formation energy", "method": {"name": "r²SCAN+rVV10", "program": "dft", "known_error": "On molecular and organic crystals with hydrogen in our tests, none with a Hubbard U, it put 14 formation energies 0.1 eV per atom below their measured enthalpies, and made volumes 5% too small, on average. Its competing phases and elements may have used any of our builds. Put on one zero, their energies agreed within 0.13 meV per atom in nine of ten, but about one magnetic run in fifty ended in another state."}, "notes": ["The hull is built from a list of measured and predicted phases of these elements, in the same method. Most of those were relaxed by a learned potential and then loosely by DFT, which in a few left the potential's cell as it was.", "The formation energy leaves out zero-point energy, which matters with so much hydrogen, and in our tests those of compounds rich in N–H bonds lay 0.06 to 0.19 eV per atom below their measured enthalpies.", "The cohesive energy is relative to free atoms, and not to free molecules.", "An organic compound can lie far above the hull and still keep, since its bonds change only over high barriers.", "The groups are judged by their atoms' distances, and leave out bonds to metals.", "A label such as C1 counts that element's sites, in the structure's order.", "The formation energy is relative to graphite, H₂ molecules, N₂ molecules and orthorhombic S₈.", "Our list of phases has no other structure of this formula, so none was compared.", "In a crystal of molecules, the gap in r²SCAN+rVV10 was typically 35 to 45% narrower than by G₀W₀ in our tests."], "structure": {"cell": {"a": 5.649, "b": 8.684, "c": 11.762, "alpha": 105.93, "beta": 95.56, "gamma": 94.67}, "sites": [["C", "2i", 0.0085, 0.1981, 0.1278], ["C", "2i", 0.072, 0.2934, 0.4979], ["C", "2i", 0.1009, 0.7728, 0.3395], ["C", "2i", 0.0816, 0.1321, 0.6722], ["C", "2i", 0.1046, 0.6922, 0.4267], ["C", "2i", 0.2361, 0.0288, 0.8371], ["C", "2i", 0.2555, 0.1997, 0.5113], ["C", "2i", 0.2618, 0.1193, 0.5983], ["C", "2i", 0.2921, 0.4241, 0.1307], ["C", "2i", 0.3543, 0.3426, 0.2107], ["C", "2i", 0.4262, 0.6172, 0.7013], ["H", "2i", 0.092, 0.0345, 0.2545], ["H", "2i", 0.0665, 0.3533, 0.4282], ["H", "2i", 0.24, 0.7642, 0.2815], ["H", "2i", 0.2478, 0.6189, 0.4354], ["H", "2i", 0.3122, 0.9155, 0.9652], ["H", "2i", 0.2998, 0.5284, 0.72], ["H", "2i", 0.4014, 0.0436, 0.6074], ["H", "2i", 0.3392, 0.7251, 0.7016], ["H", "2i", 0.39, 0.5275, 0.1156], ["H", "2i", 0.3923, 0.1868, 0.4517], ["H", "2i", 0.4703, 0.567, 0.6108], ["N", "2i", 0.0655, 0.0379, 0.7527], ["N", "2i", 0.192, 0.214, 0.2084], ["N", "2i", 0.1851, 0.9175, 0.8967], ["S", "2i", 0.0205, 0.3402, 0.0488], ["S", "2i", 0.501, 0.1452, 0.8752]], "relaxed_in": "r²SCAN+rVV10", "before_relaxation": {"source": "a measured one from the Crystallography Open Database", "space_group": "P-1", "cell": {"a": 5.76, "b": 8.871, "c": 12.097, "alpha": 103.78, "beta": 96.29, "gamma": 95.7}, "sites": [["C", "2i", 0.0085, 0.1981, 0.1247], ["C", "2i", 0.0779, 0.291, 0.5058], ["C", "2i", 0.083, 0.7767, 0.3368], ["C", "2i", 0.0873, 0.1282, 0.674], ["C", "2i", 0.0882, 0.6952, 0.422], ["C", "2i", 0.2352, 0.0266, 0.8378], ["C", "2i", 0.2509, 0.1962, 0.516], ["C", "2i", 0.256, 0.1157, 0.6018], ["C", "2i", 0.2851, 0.4176, 0.1241], ["C", "2i", 0.3453, 0.3426, 0.2048], ["C", "2i", 0.4386, 0.6161, 0.7083], ["H", "2i", 0.064, 0.022, 0.256], ["H", "2i", 0.071, 0.346, 0.448], ["H", "2i", 0.1957, 0.7666, 0.2869], ["H", "2i", 0.201, 0.617, 0.416], ["H", "2i", 0.285, 0.918, 0.955], ["H", "2i", 0.3319, 0.5388, 0.7271], ["H", "2i", 0.352, 0.042, 0.603], ["H", "2i", 0.3637, 0.7081, 0.7083], ["H", "2i", 0.371, 0.503, 0.105], ["H", "2i", 0.375, 0.178, 0.464], ["H", "2i", 0.4813, 0.5749, 0.6335], ["N", "2i", 0.072, 0.0322, 0.753], ["N", "2i", 0.184, 0.2147, 0.2056], ["N", "2i", 0.1857, 0.9177, 0.897], ["S", "2i", 0.0192, 0.3324, 0.0428], ["S", "2i", 0.4965, 0.1433, 0.8743]]}}, "values": {"formation_energy_eV_per_atom": -0.024, "energy_above_hull_meV_per_atom": 190, "cohesive_energy_eV_per_atom": 4.88, "band_gap_eV": 2.96, "gap_is_direct": false, "least_direct_gap_eV": 3.03, "density_g_per_cm3": 1.51, "volume_Å3_per_atom": 10.16, "magnetic_order": "none", "covalent_groups_of_non_metals_per_formula_unit": {"C11H11N3S2": 1}, "dimensions_of_bonding": 0, "is_polar": false, "nearest_neighbours_Å": {"H–N": 1.03, "C–H": 1.08, "C–N": 1.31, "C–C": 1.36, "C–S": 1.68}, "neighbours": {"C1 and C6": "2 N at 1.31 to 1.37 Å (116 to 126° apart) and 1 S at 1.68 to 1.74 Å", "C2, C3, C5, C7 and C8": "1 H at 1.08 Å and 2 C at 1.39 Å (C–C–C 119 to 121°)", "C4 and C10": "2 C at 1.36 to 1.49 Å and 1 N at 1.38 to 1.42 Å", "C9": "1 H at 1.08 Å, 1 C at 1.36 Å and 1 S at 1.72 Å (C–C–S 111°)", "C11": "3 H at 1.09 Å and 1 C at 1.49 Å", "H1": "1 N at 1.03 Å, facing 1 N at 1.85 Å (N–H···N 137°)", "H2, H3, H4, H6, H7, H8, H9, H10 and H11": "1 C at 1.08 to 1.09 Å", "H5": "1 N at 1.03 Å, facing 1 S at 2.27 Å (N–H···S 162°)", "N1 and N3": "1 H at 1.03 Å and 2 C at 1.34 to 1.42 Å (C–N–C 127 to 128°)", "N2": "2 C at 1.31 and 1.38 Å (111° apart)", "S1": "2 C at 1.72 and 1.74 Å (89° apart)", "S2": "1 C at 1.68 Å"}, "lowest_mixture_of_other_formulas": [{"formula": "(NH4)2S", "space_group": "Fm-3m", "share_of_atoms": 0.475, "formation_energy_eV_per_atom": -0.377, "structure_is_from": "OQMD"}, {"formula": "C", "share_of_atoms": 0.401}, {"formula": "(NH4)2S5", "space_group": "P2_1/c", "share_of_atoms": 0.093, "formation_energy_eV_per_atom": -0.3, "structure_is_from": "the Materials Project"}, {"formula": "C3H6N6", "space_group": "P2_1/c", "share_of_atoms": 0.031, "formation_energy_eV_per_atom": -0.23}], "energy_above_that_mixture_meV_per_atom": 190}, "measured": ["Measured at an unlisted temperature: a = 5.760 Å, b = 8.871 Å, c = 12.097 Å, α = 103.78°, β = 96.29° and γ = 95.70° (Phukan and Baruah, Crystal Growth & Design, 2014; COD 4510516). The relaxed volume is 7.3% smaller. In the measured cell, the relaxed fractional coordinates put every atom but H within 0.12 Å of its measured place, and every H within 0.34 Å. A measured place of H is often rough, above all where it was found with X-rays, which hardly see H and put it too near the atom that it is bonded to."], "notes_on_the_results": {"notes": ["DFT reaches this structure both by itself and after a learned potential has taken the relaxation's first steps. No distortion of lower symmetry was looked for, except any that an order of spins or orbitals brings, so the crystal may be unstable against one.", "Its volume ends 7% smaller than in the measured structure from which it began. The calculation leaves out thermal and zero-point expansion.", "The strongest bonds, judged by their lengths, form separate C₁₁H₁₁N₃S₂ groups, and the shortest contact between those is H–S at 2.27 Å. Between atoms other than H it is N–S at 3.27 Å.", "No moments survive from a start with parallel spins.", "The band gap is indirect, from the zone-boundary point k = (0, 0.5, 0) to the zone-boundary point k = (0.5, 0, 0). The least direct gap lies at the zone-boundary point k = (0.5, 0, 0). Here k is in the reciprocal axes of the conventional cell."]}, "run_times": {"relaxation_and_ground_state": ["The learned potential PET-MAD, first guess at the structure, which DFT may not use (54 atoms): 67 s on 4 vCPUs (AMD EPYC).", "r²SCAN+rVV10 single point, 2 runs (54 atoms, 16 k-points, spin-polarised): 11 to 14 s each on 16 vCPUs (AMD EPYC).", "r²SCAN+rVV10 relaxation, 4 runs (54 atoms): from 10 s (20 k-points, 2 steps) to 38 s (16 k-points, 14 steps) on 16 vCPUs (AMD EPYC), summing to 96 s.", "r²SCAN+rVV10 single point with band energies, 2 runs (54 atoms, 20 k-points): 21 s (bands at 59 k-points) and 31 s (bands at 110 k-points) on 16 vCPUs (AMD EPYC).", "Together these used 51 vCPU-minutes."]}}